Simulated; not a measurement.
{"formula": "C23H12OS2", "space_group": "C2", "property": "orbital make-up of the electronic states", "method": {"name": "r²SCAN+rVV10, with Löwdin's projections of the states", "program": "our DFT code", "known_error": "In our tests on 61 crystals, our DFT code and VASP agreed within 0.05 eV on a centre and 1 point on a share nine times in ten, but another choice of orbitals often changes a share by 10 to 60% of itself, and typically moves a centre by 0.1 eV, or by 0.3 for an early metal's d and 0.7 for a metal's p."}, "notes": ["Our DFT code projects the states on free atoms' orbitals, made orthogonal by Löwdin's method, and our own script averages over energy, so counts and shares are approximate.", "A shell's centre is the mean energy of the middle 80% of its filled states, over all its element's atoms, and its marks are the means around their 10% and 90% points. Its count includes its share of the bonds, so a formally empty shell has one too.", "Energies are from the valence-band top, and states are counted down to −12 eV. A shell may have gaps between its marks, so its centre is a mean and needn't be a level. Weight in a distant band can pull a mark far out, and the centre too.", "The shares of the highest filled and the lowest empty state are means over any states that are degenerate with them. Those within 0.3 eV can differ, since a flatter band nearby can outweigh that state.", "The rest of the states lies in shells that aren't named, such as most elements' outer s, or in no orbital, as between the atoms."], "caution": "Some of these results are doubtful; see the notes after them.", "values": {"filled_shells": {"C 2p": {"electrons_per_atom": 2.7, "centre_eV": -5.45, "lower_mark_eV": -9.7, "upper_mark_eV": -1.6}, "H 1s": {"electrons_per_atom": 0.7, "centre_eV": -6.82, "lower_mark_eV": -10.0, "upper_mark_eV": -4.2}, "O 2p": {"electrons_per_atom": 4.5, "centre_eV": -4.74, "lower_mark_eV": -8.0, "upper_mark_eV": -1.6}, "S 3p": {"electrons_per_atom": 3.7, "centre_eV": -4.15, "lower_mark_eV": -8.1, "upper_mark_eV": -1.7}}, "shares_within_0.3_eV_of_the_valence_band_top_percent": {"C 2p": 96, "S 3p": 3, "the rest": 1}, "shares_within_0.3_eV_of_the_conduction_band_bottom_percent": {"C 2p": 81, "O 2p": 14, "S 3p": 3, "the rest": 2}, "shares_of_the_highest_filled_state_percent": {"C 2p": 96, "S 3p": 3, "the rest": 1}, "shares_of_the_lowest_empty_state_percent": {"C 2p": 80, "O 2p": 14, "S 3p": 3, "the rest": 3}}, "structure": {"cell": {"a": 39.866, "b": 3.807, "c": 10.13, "beta": 90.46}, "sites": [["C", "4c", 0.0139, 0.0092, 0.2709], ["C", "4c", 0.0325, 0.9824, 0.1579], ["C", "4c", 0.0639, 0.824, 0.1792], ["C", "4c", 0.0639, 0.4629, 0.8215], ["C", "4c", 0.0662, 0.5216, 0.6845], ["C", "4c", 0.0698, 0.7279, 0.3097], ["C", "4c", 0.0892, 0.3042, 0.8935], ["C", "4c", 0.0951, 0.4216, 0.6195], ["C", "4c", 0.0988, 0.5604, 0.3632], ["C", "4c", 0.1075, 0.4433, 0.4862], ["C", "4c", 0.1188, 0.1932, 0.8305], ["C", "4c", 0.1211, 0.2574, 0.6946], ["C", "4c", 0.1288, 0.4779, 0.2769], ["C", "4c", 0.142, 0.2845, 0.4849], ["C", "4c", 0.1465, 0.025, 0.8917], ["C", "4c", 0.1495, 0.1667, 0.6177], ["C", "4c", 0.1555, 0.3055, 0.3614], ["C", "4c", 0.1741, 0.9335, 0.8176], ["C", "4c", 0.1761, 0, 0.681], ["C", "4c", 0.1873, 0.2115, 0.3073], ["C", "4c", 0.1984, 0.2605, 0.1789], ["C", "4c", 0.2316, 0.1485, 0.1598], ["C", "4c", 0.2462, 0.0141, 0.272], ["H", "4c", 0.0106, 0.1234, 0.7162], ["H", "4c", 0.024, 0.0786, 0.0627], ["H", "4c", 0.0413, 0.5503, 0.8715], ["H", "4c", 0.0455, 0.647, 0.6337], ["H", "4c", 0.0822, 0.7766, 0.1036], ["H", "4c", 0.0868, 0.2683, 0.999], ["H", "4c", 0.1457, 0.9653, 0.9962], ["H", "4c", 0.1828, 0.3782, 0.1035], ["H", "4c", 0.195, 0.8024, 0.8658], ["H", "4c", 0.1982, 0.9161, 0.6287], ["H", "4c", 0.229, 0.404, 0.7151], ["H", "4c", 0.2445, 0.1657, 0.0662], ["O", "4c", 0.1309, 0.5392, 0.1598], ["S", "4c", 0.0351, 0.8412, 0.4035], ["S", "4c", 0.2192, 0.0234, 0.4015]], "relaxed_in": "r²SCAN+rVV10", "starting_structure": "a measured one from the Crystallography Open Database"}, "ground_state": {"method": "r²SCAN+rVV10", "program": "our DFT code", "energy_above_hull_meV_per_atom": 226, "magnetic_order": "none"}, "notes_on_the_results": {"notes": ["What a shell has below the lowest energy that is counted, as in the 2s bands of N, O and F, is left out, so its count can be short. That limit may run through a band here, so the marks and centres of H 1s may depend on it.", "The remaining notes are on the crystal's structure and ground state.", "Its volume ends 6% smaller than in the measured structure from which it began. The calculation leaves out thermal and zero-point expansion.", "In our tests on crystals of molecules, so narrow a gap in r²SCAN+rVV10 was typically 25 to 40% narrower than HSE06's, which may itself be too narrow."]}, "run_times": {"this_property": ["Our DFT code, r²SCAN+rVV10 single point with density of states (76 atoms, 192 k-points, 1,350-point k-mesh for the density of states): 16 min on 16 vCPUs (AMD EPYC)."]}}